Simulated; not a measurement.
{"formula": "Gd3ZnAlS7", "space_group": "P6_3", "property": "surface energy and band edges", "of": {"face": "(0 0 0 1)", "terminations": ["S, with 3 Gd at 1.34 Å beneath it as cut", "Al, with 3 S at 0.95 Å beneath it as cut"]}, "method": {"name": "r²SCAN on a slab", "program": "dft"}, "notes": ["The cut isn't flat, but goes round some atoms.", "The cut breaks 7.2 Gd–S (2.82 to 3.05 Å) and 2.4 Al–S (2.25 Å) bonds per nm², for the two new faces together.", "The slab's two sides differ, so its energy and stress are their means, and any pair of numbers is in the order of the terminations.", "The slab is bare and stoichiometric. A learned potential (PET-OMat, with Tb for Gd) chose its cut.", "The remaining notes are on the crystal's structure and ground state.", "The gap in r²SCAN is typically 20 to 30% too narrow, by our tests.", "r²SCAN can choose the wrong magnetic order, or give one to a crystal that really has none."], "caution": "Some of these results are doubtful; see the notes after them.", "structure": {"cell": {"a": 9.785, "c": 6.21}, "sites": [["Gd", "6c", 0.1524, 0.3792, 0], ["Zn", "2a", 0, 0, 0.1602], ["Al", "2b", "1/3", "2/3", 0.4224], ["S", "2b", "1/3", "2/3", 0.7843], ["S", "6c", 0.0948, 0.572, 0.2686], ["S", "6c", 0.1099, 0.2561, 0.5795]], "relaxed_in": "r²SCAN", "starting_structure": "a calculated one from the Materials Project", "slab": {"atoms": 72, "thickness_A": 18.6, "surface_cell": {"a": 9.79, "b": 9.79, "gamma": 120.0}}}, "values": {"mean_surface_energy_J_per_m2": null, "ionisation_energy_eV": null, "electron_affinity_eV": null}, "ground_state": {"method": "r²SCAN", "program": "dft", "energy_above_hull_meV_per_atom": 41, "magnetic_order": "antiferromagnetic", "kind_of_order_is_decided_in_this_method": false}, "notes_on_the_results": {"notes": ["As cut, the slab has an electric field inside, from a polar cut or from charge that passes between its sides, and it wasn't relaxed. Another termination of this face needn't have one. Such a field tilts a slab's levels, and makes its energy depend on its thickness. So its figures are unreliable, and none is given as a value.", "The remaining notes are on the crystal's structure and ground state.", "The crystal's relaxation moved far from the starting structure.", "The magnetic order is undecided, since the lowest states are too close to rank with confidence."], "on_the_method": {"known_error": "None applies, since it gives no value."}}, "run_times": {"this_property": ["The learned potential PET-OMat, first guess at the structure, which DFT may not use (24 atoms): 8 s on 4 vCPUs (AMD EPYC).", "The learned potential PET-OMat, screening and relaxations of candidate slabs, 5 runs: from 73 s (at most 96 atoms, 1 face) to 8.1 min (at most 96 atoms, 12 faces) on 16 vCPUs (AMD EPYC), summing to 19 min.", "r²SCAN relaxation in a fixed cell, 6 runs (spin-polarised, cell with vacuum): from 53 s (48 atoms, 6 k-points, 6 steps) to 8.3 min (120 atoms, 3 k-points, 11 steps) on 16 vCPUs (AMD EPYC), summing to 19 min.", "r²SCAN relaxation in a fixed cell, 2 runs (12 k-points, spin-polarised, cell with vacuum): 6.4 min (96 atoms, 6 steps) and 29 min (144 atoms, 10 steps) on 32 vCPUs (AMD EPYC).", "r²SCAN single point, 17 runs (spin-polarised): from 22 s (24 atoms, 36 k-points) to 12 min (144 atoms, 6 k-points, cell with vacuum) on 16 vCPUs, summing to 50 min.", "r²SCAN single point, 5 runs (spin-polarised): from 4.7 min (48 atoms, 264 k-points) to 40 min (144 atoms, 24 k-points, cell with vacuum) on 32 vCPUs, summing to 89 min.", "r²SCAN single point with band energies, 3 runs (spin-polarised): from 28 s (24 atoms, 36 k-points, bands at 1 k-point) to 12 min (120 atoms, 8 k-points, bands at 17 k-points, cell with vacuum) on 16 vCPUs (AMD EPYC), summing to 16 min.", "r²SCAN single point with band energies (144 atoms, 24 k-points, bands at 14 k-points, spin-polarised, cell with vacuum): 44 min on 32 vCPUs (Intel Xeon).", "HSE06 single point with band energies (24 atoms, 16 k-points, bands at 4 k-points, spin-polarised): 1.9 min on 32 vCPUs (AMD EPYC).", "HSE06 single point (48 atoms, 4 k-points, spin-polarised, cell with vacuum): 2.2 min on 16 vCPUs (AMD EPYC).", "Together these used 119 vCPU-hours.", "These runs were for 6 cuts of its faces together."]}}